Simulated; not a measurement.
{"formula": "CaLa2YIr", "space_group": "P4/mmm", "property": "relaxed structure and formation energy", "method": {"name": "r²SCAN", "program": "our DFT code", "known_error": "On alloys and other crystals with few anions or none in our tests, it missed measured formation enthalpies by 0.05 eV per atom and volumes by 1.5% on average. Its competing phases and elements may have used any of our builds. Put on one zero, their energies agreed within 0.13 meV per atom in nine of ten, but about one magnetic run in fifty ended in another state."}, "notes": ["A learned potential took the relaxation's first steps, and DFT finished it. No distortion of lower symmetry was looked for, except any that an order of spins or orbitals brings, so the crystal may be unstable against one.", "The values with spin–orbit coupling rest on a further run, with no atom moved. All the others leave it out. In our tests on six compounds, our DFT code and VASP differed by 0.01 eV per atom on average in the coupling's effect on the formation energy.", "The hull is built from a list of measured and predicted phases of these elements, in the same method. Most of those were relaxed by a learned potential and then loosely by DFT, which in a few left the potential's cell as it was.", "In our tests the cohesive energies of 22 transition metals missed by 0.4 eV per atom on average, and a compound carries its elements' errors in proportion.", "The states at the Fermi level are averaged over about 0.1 eV.", "Our list of phases has no other structure of this formula, so none was compared."], "values": {"formation_energy_eV_per_atom": -0.371, "energy_above_hull_meV_per_atom": 77, "cohesive_energy_eV_per_atom": 4.61, "band_gap_eV": 0.0, "states_at_fermi_level_per_eV_per_atom": 1.33, "unenhanced_sommerfeld_coefficient_mJ_per_K2_per_mol_of_atoms": 3.13, "density_g_per_cm3": 5.5, "volume_Å3_per_atom": 36.2, "magnetic_order": "none", "formation_energy_with_spin_orbit_eV_per_atom": -0.359, "band_gap_with_spin_orbit_eV": 0.0, "states_at_fermi_level_with_spin_orbit_per_eV_per_atom": 1.34, "dimensions_of_bonding": 3, "is_polar": false, "nearest_neighbours_Å": {"La–Ir": 2.83, "Y–Ir": 2.83, "Ca–Y": 4.0}, "neighbours": {"Ca": "4 Y at 4.00 Å and 8 La at 4.00 Å [cuboctahedron]", "La": "2 Ir at 2.83 Å (180° apart), 4 La at 4.00 Å, 4 Ca at 4.00 Å and 4 Y at 4.00 Å", "Y": "2 Ir at 2.83 Å (180° apart), 4 Ca at 4.00 Å and 8 La at 4.00 Å", "Ir": "4 La at 2.83 Å and 2 Y at 2.83 Å"}, "lowest_mixture_of_other_formulas": [{"formula": "La3Ir", "space_group": "Pnma", "share_of_atoms": 0.48, "formation_energy_eV_per_atom": -0.535, "structure_is_from": "the Materials Project"}, {"formula": "Y5Ir2", "space_group": "C2/c", "share_of_atoms": 0.28, "formation_energy_eV_per_atom": -0.685, "structure_is_from": "the Materials Project"}, {"formula": "Ca", "share_of_atoms": 0.2}, {"formula": "La", "share_of_atoms": 0.04}], "energy_above_that_mixture_meV_per_atom": 77}, "structure": {"cell": {"a": 5.656, "c": 5.658}, "sites": [["Ca", "1a", 0, 0, 0], ["La", "2e", 0, 0.5, 0.5], ["Y", "1c", 0.5, 0.5, 0], ["Ir", "1d", 0.5, 0.5, 0.5]], "relaxed_in": "r²SCAN", "before_relaxation": {"source": "a calculated one from the Alexandria database", "space_group": "P4/mmm", "cell": {"a": 5.665, "c": 5.646}, "sites": [["Ca", "1a", 0, 0, 0], ["La", "2e", 0, 0.5, 0.5], ["Y", "1c", 0.5, 0.5, 0], ["Ir", "1d", 0.5, 0.5, 0.5]]}}, "notes_on_the_results": {"notes": ["The formation energy is relative to fcc Ca, double hcp La, hcp Y (ferromagnetic in r²SCAN, unlike the real metal; the moments lower that metal by about 40 meV per Y atom) and fcc Ir.", "No lower state came from starting with parallel or opposed spins. The first, coarse run had moments, which died in the relaxation."]}, "run_times": {"relaxation_and_ground_state": ["The learned potential PET-MAD, first guess at the structure, which DFT may not use (5 atoms): 13 s on 4 vCPUs (Intel Xeon).", "Our DFT code, r²SCAN single point, 9 runs (5 atoms): from 7 s (48 k-points, spin-polarised) to 21 s (250 k-points, spin-polarised, light settings) on 4 vCPUs, summing to 2.3 min.", "Our DFT code, r²SCAN relaxation, 3 runs (5 atoms): from 13 s (490 k-points, 5 steps) to 22 s (250 k-points, spin-polarised, 6 steps) on 16 vCPUs (Intel Xeon), summing to 51 s.", "Our DFT code, r²SCAN single point with band energies (5 atoms, 250 k-points, bands at 138 k-points): 25 s on 4 vCPUs (Intel Xeon).", "Our DFT code, r²SCAN single point with density of states (5 atoms, 5×5×5 k-mesh, 10×10×10 k-mesh for the density of states): 8 s on 4 vCPUs (Intel Xeon).", "Our DFT code, r²SCAN+SOC single point with density of states (5 atoms, 5×5×5 k-mesh, 10×10×10 k-mesh for the density of states): 12 s on 16 vCPUs (AMD EPYC).", "Together these used 29 vCPU-minutes."]}}